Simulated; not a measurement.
{"material": "amorphous SiO₂/largely crystalline HfO₂ with an oxide layer of 75% In and 25% La", "family": "dipole layers between amorphous silica and largely crystalline hafnia", "design": {"dopant": "La", "codopant": "In", "share": 75}, "added_cations_1e14_per_cm2": {"In": 5.44, "La": 1.81}, "method": "Learned potentials made this structure. NEP89 quenched the two films, and PET-MAD relaxed them, and then, with every mass set to 25 u, melted the middle of the stack at 5000 K, held it at 3200 K for 4.5 ps, cooled it to 1400 K in 9 ps and then to 100 K, and relaxed it. r²SCAN at 500 eV (PAW, Γ point, dipole correction) then relaxed it for up to 12 steps, towards 0.12 eV/Å. Atoms tagged 0 stayed where the potentials put them, and those tagged 2 moved as one body. The undoped stacks' and crystalline oxides' values were calculated beforehand in the DFT code, with the same PAW files. A threshold shift is the vacuum step of a blank, which is the same stack with a layer of HfO₂, less this stack's.", "check_against_measurements": "This method missed its check: for six elements, differences between mean shifts were 0.32 V off, where 0.25 was allowed and predicting no change gives 0.44. That supports a large change's direction, and not its size. The other quantities are unchecked. No measured shift was compared for In.", "limits": "There is no silicon channel, gate metal or fixed charge, and the layer was put at the interface by hand. The potentials have no explicit long-range electrostatics. PET-MAD's energies favour large dipoles more than r²SCAN's do, so it probably exaggerates differences between layers. The slab's free faces can set its gap. The melt's height is fixed by an assumed volume for each oxide, which the added thickness mostly repeats.", "note": "This is one small glass. Its step scatters from glass to glass by 0.6 to 1.2 V, depending on the layer, so only the mean of many is a prediction. A state's shares are as the DFT code divides it among the atoms, and another division would give other shares.", "zero_of_the_shifts": "The blank only adds HfO₂ to HfO₂, which should shift nothing, yet its vacuum step lies 0.26 ± 0.05 V from that of the stack with no layer, for an unknown cause. So the zero of these shifts is unsure by about that much, and those from the blank were mostly more negative than the measured ones. This layer's mean shift is negative from the blank and positive from the stack with no layer, so the calculation doesn't show which way it moves a threshold.", "threshold_shift_of_all_cells_V": {"mean": -0.252, "standard_error": 0.069, "cells": 127, "mean_from_the_stack_with_no_layer": 0.016}, "r2SCAN": {"vacuum_step_hafnia_less_silica_eV": -1.246, "slab_gap_eV": 3.325, "highest_filled_state_shares": {"Si": 0.0, "O": 0.96, "Hf": 0.04, "La": 0.0, "In": 0.0}, "lowest_empty_state_shares": {"Si": 0.02, "O": 0.55, "Hf": 0.08, "La": 0.02, "In": 0.33}, "threshold_shift_V": -0.021, "largest_force_left_eV_per_angstrom": 0.089, "dopants": {"In": {"effective_coordination_number": 4.89, "oxygen_bond_angstrom": 2.14, "share_of_its_oxygens_on_Si": 0.38, "share_of_its_oxygens_on_Hf": 0.73}, "La": {"effective_coordination_number": 5.26, "oxygen_bond_angstrom": 2.428, "share_of_its_oxygens_on_Si": 0.08, "share_of_its_oxygens_on_Hf": 0.92}}, "Si_O_Si_bridges": 42, "oxygens_on_one_Si": 12, "O_O_bonds": 0}, "structure_from_the_learned_potentials": {"cell_angstrom": [10.5, 10.5, 29.0], "elements": "Si O Si O O O O O O Si O O Si O O O Si O O O Si O O O Si O O O O O Si O Si Si Si Si Si Si O O O O O Si Si O O O Si O O Si O Si Si O O Si O Si O O O O Si O O O O O Si O O O O Hf O O O O Hf O O Hf O Hf Hf O O O O O Hf O Hf O Hf O Hf Hf Hf O Hf O Hf O Hf O Hf O O Hf O O Hf O Hf O O O O O O Hf Hf Hf Hf O O O O Hf O O O O O O O O O Hf O O O O O La In In O In O In O O In O In O O O O La", "tags": "11010110011110111000000011111010111100011100100100101001100110111001000112222112122212121111211211121212221122211211221112111221122222221111221211111111111111111111", "positions_angstrom": [[7.986, 2.939, 11.674], [4.871, 5.94, 14.449], [9.562, 9.841, 6.432], [10.195, 6.581, 10.916], [8.583, 8.67, 5.824], [9.072, 2.289, 12.695], [2.576, 0.264, 9.854], [3.155, 3.699, 7.987], [9.185, 4.072, 5.727], [2.166, 1.105, 13.605], [2.564, 6.829, 11.862], [10.434, 8.967, 12.077], [7.681, 8.113, 9.655], [2.905, 9.26, 7.719], [3.769, 8.388, 9.945], [5.744, 3.513, 9.856], [2.57, 9.256, 9.308], [1.441, 1.63, 7.422], [7.373, 2.01, 5.906], [2.531, 6.176, 7.437], [7.741, 3.559, 6.358], [5.068, 5.57, 7.716], [2.299, 7.861, 5.496], [6.284, 1.317, 8.178], [9.657, 1.643, 14.039], [1.622, 2.718, 9.762], [9.167, 8.718, 9.771], [4.016, 2.105, 11.006], [5.122, 7.202, 11.73], [8.574, 0.166, 7.448], [5.938, 8.657, 11.932], [7.752, 3.458, 8.013], [3.757, 7.027, 10.797], [6.864, 2.591, 9.073], [5.056, 3.297, 11.353], [2.486, 9.081, 15.171], [7.122, 0.737, 6.921], [2.515, 6.272, 5.819], [0.587, 4.054, 7.442], [0.257, 7.287, 17.855], [2.211, 9.994, 13.84], [3.652, 5.72, 9.816], [2.121, 0.061, 5.518], [1.067, 1.28, 5.853], [8.763, 6.008, 11.434], [4.037, 5.784, 5.342], [10.129, 0.573, 5.519], [1.217, 8.497, 9.739], [3.575, 5.255, 8.271], [0.416, 9.106, 6.943], [4.239, 4.338, 12.296], [7.108, 8.424, 6.522], [8.551, 4.41, 11.354], [5.492, 5.781, 6.156], [1.964, 9.177, 6.393], [6.626, 9.018, 10.498], [7.044, 8.457, 13.148], [1.657, 3.068, 8.159], [7.347, 8.009, 8.082], [2.503, 1.65, 10.649], [7.657, 6.659, 10.419], [6.373, 9.893, 6.363], [3.564, 1.668, 14.195], [1.768, 1.453, 12.084], [10.431, 8.207, 10.671], [0.985, 2.749, 5.144], [1.237, 5.369, 5.271], [7.857, 2.105, 10.286], [6.233, 7.219, 5.89], [6.572, 4.59, 5.83], [0.334, 4.105, 5.841], [8.628, 6.427, 13.016], [10.165, 7.771, 15.351], [2.274, 8.126, 22.035], [0.511, 3.192, 23.85], [4.023, 7.012, 22.322], [5.768, 5.606, 21.836], [6.438, 1.234, 15.001], [8.152, 6.506, 17.529], [7.527, 0.385, 23.787], [6.133, 1.903, 18.803], [4.019, 3.196, 23.849], [0.517, 0.383, 23.793], [4.016, 1.761, 22.324], [2.077, 2.089, 17.932], [0.523, 7.009, 22.329], [9.405, 0.325, 19.641], [7.515, 3.195, 23.846], [6.65, 0.21, 17.844], [9.154, 2.408, 15.407], [0.558, 6.857, 20.247], [4.215, 4.894, 16.772], [9.265, 4.345, 23.423], [2.302, 4.823, 18.907], [7.908, 0.891, 16.291], [2.261, 0.349, 21.838], [9.194, 6.812, 19.277], [10.444, 4.402, 16.631], [2.309, 0.625, 19.532], [2.265, 4.344, 23.424], [2.203, 7.758, 19.169], [5.767, 2.877, 22.028], [3.177, 5.745, 13.383], [4.015, 5.636, 23.79], [0.513, 1.759, 22.321], [4.029, 8.444, 23.85], [8.472, 4.555, 17.052], [7.742, 1.521, 20.073], [5.768, 4.346, 23.418], [7.522, 8.445, 23.848], [5.773, 8.129, 22.027], [5.587, 6.017, 19.711], [0.474, 1.641, 20.196], [9.266, 5.605, 21.843], [3.662, 3.58, 18.216], [5.427, 7.212, 18.107], [9.276, 9.597, 23.419], [9.276, 8.127, 22.035], [4.015, 1.833, 19.853], [9.243, 4.794, 19.045], [5.448, 4.086, 19.196], [0.528, 8.442, 23.856], [0.816, 1.749, 14.401], [10.227, 9.062, 17.075], [4.412, 6.926, 16.289], [7.518, 1.761, 22.317], [5.776, 9.594, 23.419], [7.288, 4.794, 15.413], [3.232, 9.457, 19.229], [5.77, 0.352, 21.836], [7.514, 5.637, 23.796], [7.523, 7.012, 22.323], [4.019, 0.385, 23.792], [2.264, 2.873, 22.038], [9.271, 0.352, 21.832], [2.259, 5.601, 21.84], [0.718, 9.711, 19.118], [2.56, 7.464, 14.807], [7.517, 2.759, 17.492], [6.192, 7.778, 15.747], [0.517, 5.634, 23.8], [2.274, 9.594, 23.424], [7.372, 6.857, 20.196], [9.265, 2.879, 22.03], [8.375, 9.428, 16.304], [4.938, 9.815, 12.416], [4.874, 2.294, 17.2], [0.676, 4.272, 20.154], [9.235, 8.608, 13.653], [6.993, 8.486, 17.56], [3.854, 6.87, 20.213], [1.027, 6.219, 15.994], [2.706, 7.162, 17.368], [4.997, 10.488, 14.3], [1.448, 9.654, 16.275], [9.721, 0.842, 17.603], [0.515, 2.356, 16.615], [1.947, 4.913, 14.606], [6.939, 6.545, 14.27], [4.028, 9.274, 15.676], [9.135, 0.159, 14.299], [8.76, 8.957, 18.923], [6.432, 2.981, 12.292], [5.318, 3.41, 15.166]]}, "structure_after_r2SCAN": {"cell_angstrom": [10.5, 10.5, 29.0], "elements": "Si O Si O O O O O O Si O O Si O O O Si O O O Si O O O Si O O O O O Si O Si Si Si Si Si Si O O O O O Si Si O O O Si O O Si O Si Si O O Si O Si O O O O Si O O O O O Si O O O O Hf O O O O Hf O O Hf O Hf Hf O O O O O Hf O Hf O Hf O Hf Hf Hf O Hf O Hf O Hf O Hf O O Hf O O Hf O Hf O O O O O O Hf Hf Hf Hf O O O O Hf O O O O O O O O O Hf O O O O O La In In O In O In O O In O In O O O O La", "tags": "11010110011110111000000011111010111100011100100100101001100110111001000112222112122212121111211211121212221122211211221112111221122222221111221211111111111111111111", "positions_angstrom": [[7.926, 2.812, 11.619], [4.687, 5.644, 14.308], [9.562, 9.841, 6.432], [10.231, 6.388, 10.882], [8.583, 8.67, 5.824], [8.981, 2.106, 12.619], [2.45, 0.167, 9.846], [3.155, 3.699, 7.987], [9.185, 4.072, 5.727], [2.058, 0.919, 13.526], [2.617, 6.846, 11.826], [10.447, 8.76, 12.048], [7.759, 8.023, 9.628], [2.905, 9.26, 7.719], [3.848, 8.369, 9.913], [5.712, 3.477, 9.81], [2.587, 9.17, 9.301], [1.441, 1.63, 7.422], [7.373, 2.01, 5.906], [2.531, 6.176, 7.437], [7.741, 3.559, 6.358], [5.068, 5.57, 7.716], [2.299, 7.861, 5.496], [6.284, 1.317, 8.178], [9.529, 1.419, 13.947], [1.619, 2.694, 9.755], [9.274, 8.546, 9.699], [4.013, 1.938, 10.91], [5.218, 7.1, 11.638], [8.574, 0.166, 7.448], [5.992, 8.563, 11.891], [7.752, 3.458, 8.013], [3.817, 7.004, 10.768], [6.852, 2.578, 9.045], [5.002, 3.169, 11.268], [2.316, 8.839, 15.033], [7.122, 0.737, 6.921], [2.515, 6.272, 5.819], [0.587, 4.054, 7.442], [0.038, 6.922, 17.692], [2.131, 9.798, 13.706], [3.647, 5.695, 9.809], [2.121, 0.061, 5.518], [1.067, 1.28, 5.853], [8.766, 5.842, 11.345], [4.037, 5.784, 5.342], [10.129, 0.573, 5.519], [1.3, 8.296, 9.721], [3.575, 5.255, 8.271], [0.416, 9.106, 6.943], [4.112, 4.176, 12.158], [7.108, 8.424, 6.522], [8.54, 4.251, 11.262], [5.492, 5.781, 6.156], [1.964, 9.177, 6.393], [6.776, 8.955, 10.523], [7.029, 8.3, 13.136], [1.657, 3.068, 8.159], [7.347, 8.009, 8.082], [2.463, 1.569, 10.604], [7.71, 6.534, 10.309], [6.373, 9.893, 6.363], [3.44, 1.466, 14.143], [1.716, 1.392, 12.032], [10.501, 8.012, 10.636], [0.985, 2.749, 5.144], [1.237, 5.369, 5.271], [7.806, 1.995, 10.231], [6.233, 7.219, 5.89], [6.572, 4.59, 5.83], [0.334, 4.105, 5.841], [8.535, 6.236, 12.915], [10.048, 7.44, 15.204], [1.976, 7.642, 21.819], [0.213, 2.708, 23.634], [3.725, 6.528, 22.106], [5.471, 5.121, 21.62], [6.31, 0.968, 14.803], [7.957, 6.13, 17.288], [7.23, -0.099, 23.571], [5.851, 1.5, 18.586], [3.721, 2.712, 23.632], [0.22, -0.101, 23.577], [3.719, 1.277, 22.108], [1.849, 1.694, 17.815], [0.225, 6.525, 22.112], [9.115, -0.088, 19.449], [7.217, 2.711, 23.63], [6.433, -0.162, 17.592], [8.963, 2.15, 15.308], [0.271, 6.395, 20.045], [4.002, 4.545, 16.6], [8.968, 3.861, 23.207], [2.018, 4.442, 18.654], [7.734, 0.539, 16.098], [1.964, -0.136, 21.622], [8.927, 6.395, 19.063], [10.292, 4.051, 16.485], [2.062, 0.159, 19.363], [1.967, 3.86, 23.208], [1.921, 7.298, 18.997], [5.469, 2.392, 21.812], [3.001, 5.535, 13.235], [3.718, 5.152, 23.574], [0.215, 1.274, 22.105], [3.732, 7.96, 23.634], [8.294, 4.165, 16.811], [7.449, 1.08, 19.866], [5.47, 3.862, 23.202], [7.225, 7.961, 23.632], [5.476, 7.644, 21.811], [5.321, 5.591, 19.506], [0.192, 1.196, 19.993], [8.968, 5.121, 21.627], [3.408, 3.203, 17.991], [5.228, 6.808, 17.92], [8.978, 9.113, 23.203], [8.979, 7.642, 21.819], [3.774, 1.355, 19.674], [8.984, 4.384, 18.816], [5.152, 3.66, 19.017], [0.23, 7.957, 23.64], [0.679, 1.501, 14.316], [10.029, 8.705, 16.904], [4.188, 6.592, 16.133], [7.221, 1.277, 22.101], [5.478, 9.11, 23.202], [7.148, 4.517, 15.171], [2.964, 8.986, 19.072], [5.473, -0.132, 21.62], [7.216, 5.153, 23.579], [7.225, 6.528, 22.107], [3.722, -0.099, 23.576], [1.966, 2.389, 21.822], [8.974, -0.133, 21.616], [1.962, 5.116, 21.624], [0.449, 9.292, 18.918], [2.444, 7.238, 14.647], [7.232, 2.431, 17.279], [5.927, 7.516, 15.557], [0.219, 5.15, 23.584], [1.977, 9.11, 23.208], [7.107, 6.403, 19.988], [8.967, 2.395, 21.814], [8.189, 9.058, 16.083], [4.952, 9.688, 12.35], [4.599, 1.895, 17.0], [0.419, 3.807, 19.917], [9.161, 8.369, 13.558], [6.774, 8.132, 17.366], [3.58, 6.402, 20.002], [0.84, 5.872, 15.858], [2.47, 6.794, 17.18], [4.808, 10.213, 14.279], [1.211, 9.384, 16.084], [9.486, 0.486, 17.433], [0.326, 1.991, 16.504], [1.73, 4.679, 14.392], [6.781, 6.314, 14.113], [3.806, 9.068, 15.659], [9.025, -0.072, 14.195], [8.49, 8.55, 18.724], [6.368, 2.885, 12.228], [5.206, 3.118, 15.008]]}, "run_times": ["melt and quench of 2 cells with the learned potential PET-MAD, 64 runs (164 atoms): 2,007 to 5,425 s each on 4 vCPUs (AMD EPYC, Intel Xeon).", "r²SCAN relaxation, 127 runs (164 atoms): 134 to 1,088 s each on 16 vCPUs (AMD EPYC, Intel Xeon).", "HSE06 single point, 4 runs (164 atoms): 428 to 749 s each on 16 vCPUs (AMD EPYC)."]}